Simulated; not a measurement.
{"material": "amorphous SiO₂/largely crystalline HfO₂ with an oxide layer of 75% Y and 25% Tl", "family": "dipole layers between amorphous silica and largely crystalline hafnia", "design": {"dopant": "Tl", "codopant": "Y", "share": 75}, "added_cations_1e14_per_cm2": {"Tl": 1.81, "Y": 5.44}, "method": "Learned potentials made this structure. NEP89 quenched the two films, and PET-MAD relaxed them, and then, with every mass set to 25 u, melted the middle of the stack at 5000 K, held it at 3200 K for 4.5 ps, cooled it to 1400 K in 9 ps and then to 100 K, and relaxed it. r²SCAN at 500 eV (PAW, Γ point, dipole correction) then relaxed it for up to 12 steps, towards 0.12 eV/Å. Atoms tagged 0 stayed where the potentials put them, and those tagged 2 moved as one body. The undoped stacks' and crystalline oxides' values were calculated beforehand in the DFT code, with the same PAW files. A threshold shift is the vacuum step of a blank, which is the same stack with a layer of HfO₂, less this stack's.", "check_against_measurements": "This method missed its check: for six elements, differences between mean shifts were 0.32 V off, where 0.25 was allowed and predicting no change gives 0.44. That supports a large change's direction, and not its size. The other quantities are unchecked. No measured shift was compared for Tl. Measured with Y alone, in other stacks: −0.14 V for 0.1 nm of its oxide, and −0.22 V for 0.7 nm (Zheng et al., IEEE Transactions on Electron Devices, 2022).", "limits": "There is no silicon channel, gate metal or fixed charge, and the layer was put at the interface by hand. The potentials have no explicit long-range electrostatics. PET-MAD's energies favour large dipoles more than r²SCAN's do, so it probably exaggerates differences between layers. The slab's free faces can set its gap. The melt's height is fixed by an assumed volume for each oxide, which the added thickness mostly repeats.", "note": "This is one small glass. Its step scatters from glass to glass by 0.6 to 1.2 V, depending on the layer, so only the mean of many is a prediction. A state's shares are as the DFT code divides it among the atoms, and another division would give other shares.", "zero_of_the_shifts": "The blank only adds HfO₂ to HfO₂, which should shift nothing, yet its vacuum step lies 0.26 ± 0.05 V from that of the stack with no layer, for an unknown cause. So the zero of these shifts is unsure by about that much, and those from the blank were mostly more negative than the measured ones.", "threshold_shift_of_all_cells_V": {"mean": -0.614, "standard_error": 0.071, "cells": 126, "mean_from_the_stack_with_no_layer": -0.345}, "r2SCAN": {"vacuum_step_hafnia_less_silica_eV": -2.528, "slab_gap_eV": 3.196, "highest_filled_state_shares": {"O": 0.69, "Si": 0.02, "Hf": 0.03, "Y": 0.01, "Tl": 0.25}, "lowest_empty_state_shares": {"O": 0.4, "Si": 0.0, "Hf": 0.6, "Y": 0.0, "Tl": 0.0}, "threshold_shift_V": 1.1, "largest_force_left_eV_per_angstrom": 0.074, "dopants": {"Tl": {"effective_coordination_number": 3.31, "oxygen_bond_angstrom": 2.527, "share_of_its_oxygens_on_Si": 1.0, "share_of_its_oxygens_on_Hf": 0.38}, "Y": {"effective_coordination_number": 5.75, "oxygen_bond_angstrom": 2.272, "share_of_its_oxygens_on_Si": 0.52, "share_of_its_oxygens_on_Hf": 0.65}}, "Si_O_Si_bridges": 38, "oxygens_on_one_Si": 20, "O_O_bonds": 0}, "structure_from_the_learned_potentials": {"cell_angstrom": [10.5, 10.5, 29.0], "elements": "O Si Si Si O O O Si O O O Si Si O Si O Si Si Si O Si O O Si O O O Si Si O O O O O Si O O Si O O Si O O O O Si O O Si O O O O Si O Si O O O Si Si O O Si O O O O O O O O O O O O O O O Hf O O O Hf O O O Hf O O Hf O Hf O O O O Hf O O O Hf O O Hf O O Hf Hf Hf O O O Hf O Hf O O O O O Hf Hf Hf Hf O O O Hf Hf O O Hf O O O Hf Hf Hf O Hf O O O O Y Tl Y O Y O Y O O Y O O O Y Tl O O", "tags": "001111000001101110010001101001100011101001111100110101001111100011011110122121111112121212212111211222211221211221212212121221111222122211212221111111111111111111", "positions_angstrom": [[3.377, 3.662, 5.782], [4.443, 4.417, 6.766], [7.267, 6.647, 8.91], [0.449, 0.373, 15.536], [8.151, 7.32, 16.571], [3.108, 4.987, 12.98], [4.053, 10.207, 8.23], [3.452, 9.07, 7.228], [10.32, 10.194, 5.595], [0.429, 7.787, 6.878], [9.6, 4.135, 7.093], [3.88, 9.012, 12.017], [5.178, 10.381, 9.468], [0.727, 4.237, 5.138], [6.591, 3.012, 16.784], [5.394, 1.458, 9.742], [1.175, 8.148, 11.187], [1.226, 7.245, 8.227], [0.24, 4.218, 8.212], [9.507, 10.407, 16.246], [5.361, 7.169, 6.71], [0.87, 9.965, 8.05], [9.397, 2.346, 5.104], [9.06, 8.038, 12.411], [0.615, 1.41, 9.948], [4.699, 8.564, 6.323], [0.416, 3.46, 12.008], [9.644, 3.925, 5.506], [10.428, 0.563, 8.725], [2.404, 9.162, 11.332], [9.179, 10.335, 9.437], [4.219, 6.012, 6.643], [7.773, 5.666, 7.738], [6.551, 6.678, 5.718], [5.864, 2.376, 11.029], [7.237, 5.783, 10.243], [10.236, 3.795, 9.671], [0.819, 9.331, 6.55], [1.494, 3.728, 15.888], [2.749, 7.837, 8.065], [1.814, 3.294, 5.984], [9.319, 6.437, 12.229], [7.409, 2.786, 11.168], [10.498, 1.584, 14.589], [7.841, 2.718, 15.851], [3.242, 6.13, 11.866], [6.019, 4.172, 6.373], [0.948, 5.666, 8.323], [8.047, 9.243, 9.8], [8.356, 7.856, 9.033], [9.992, 1.498, 7.472], [10.463, 8.779, 11.994], [1.41, 1.772, 5.574], [3.726, 4.125, 9.854], [2.364, 9.515, 6.099], [7.235, 5.285, 6.228], [4.197, 7.398, 12.164], [4.936, 3.702, 10.814], [0.749, 7.791, 9.678], [0.864, 2.892, 10.585], [6.734, 8.018, 16.934], [4.112, 3.984, 8.29], [5.928, 7.349, 8.238], [10.37, 1.303, 5.89], [8.817, 8.383, 13.958], [5.408, 1.66, 12.407], [1.483, 3.366, 7.582], [7.988, 8.856, 11.409], [4.808, 9.649, 10.864], [2.397, 3.247, 10.219], [3.413, 5.655, 10.317], [8.346, 4.826, 5.112], [1.688, 1.017, 16.458], [3.275, 5.358, 22.078], [10.274, 0.107, 22.075], [9.842, 4.381, 17.378], [6.773, 7.885, 21.888], [3.124, 4.12, 17.793], [5.396, 8.043, 16.093], [3.192, 7.991, 19.698], [3.335, 9.468, 18.049], [5.296, 1.343, 20.17], [4.921, 6.726, 20.223], [10.274, 3.884, 23.464], [2.936, 6.689, 18.088], [8.523, 2.59, 23.835], [1.015, 6.381, 15.636], [1.524, 1.22, 22.358], [3.376, 1.716, 18.425], [5.023, 7.842, 23.843], [3.275, 3.882, 23.46], [1.663, 6.744, 11.943], [5.026, 1.219, 22.358], [8.469, 9.289, 19.856], [1.53, 6.759, 20.322], [8.404, 1.489, 20.119], [3.273, 2.631, 21.874], [8.772, 0.091, 18.291], [1.598, 9.213, 20.101], [1.528, 5.03, 23.894], [3.274, 0.104, 22.072], [8.524, 6.476, 22.375], [1.523, 2.59, 23.828], [8.516, 6.731, 20.133], [1.358, 5.358, 17.361], [8.524, 10.287, 23.892], [10.275, 5.36, 22.082], [6.766, 8.218, 19.907], [10.273, 9.139, 23.47], [9.827, 3.184, 15.632], [10.348, 9.34, 18.25], [5.024, 2.589, 23.83], [10.267, 2.635, 21.876], [8.534, 5.659, 18.336], [5.025, 5.029, 23.893], [10.432, 7.988, 19.807], [10.265, 7.886, 21.889], [8.521, 7.844, 23.85], [1.492, 1.697, 20.273], [6.773, 2.633, 21.875], [6.579, 6.974, 18.274], [8.524, 1.223, 22.36], [6.703, 2.849, 19.803], [5.026, 6.471, 22.371], [6.776, 3.882, 23.463], [10.144, 1.616, 18.245], [6.852, 4.328, 17.787], [9.562, 4.402, 14.245], [2.984, 3.162, 19.8], [3.274, 9.138, 23.467], [6.776, 5.358, 22.08], [1.525, 10.285, 23.888], [10.148, 2.906, 19.764], [5.023, 10.285, 23.889], [1.521, 7.843, 23.842], [8.526, 5.031, 23.896], [4.959, 0.27, 18.374], [3.184, 2.512, 16.479], [6.774, 9.137, 23.469], [8.486, 4.096, 19.743], [1.524, 6.472, 22.372], [6.775, 0.105, 22.075], [3.272, 7.883, 21.886], [5.087, 9.252, 19.774], [6.67, 9.819, 9.175], [10.03, 8.072, 15.712], [7.342, 0.435, 13.61], [0.934, 5.192, 13.552], [6.895, 9.505, 17.734], [1.559, 0.252, 18.601], [10.347, 6.666, 18.206], [4.823, 5.514, 18.293], [1.232, 4.126, 19.422], [6.599, 1.783, 17.957], [8.605, 4.554, 11.328], [1.195, 9.48, 15.123], [4.444, 0.679, 16.344], [5.116, 3.28, 16.191], [3.574, 9.341, 15.59], [3.689, 2.276, 13.548], [4.933, 3.928, 19.804], [3.971, 9.651, 13.488]]}, "structure_after_r2SCAN": {"cell_angstrom": [10.5, 10.5, 29.0], "elements": "O Si Si Si O O O Si O O O Si Si O Si O Si Si Si O Si O O Si O O O Si Si O O O O O Si O O Si O O Si O O O O Si O O Si O O O O Si O Si O O O Si Si O O Si O O O O O O O O O O O O O O O Hf O O O Hf O O O Hf O O Hf O Hf O O O O Hf O O O Hf O O Hf O O Hf Hf Hf O O O Hf O Hf O O O O O Hf Hf Hf Hf O O O Hf Hf O O Hf O O O Hf Hf Hf O Hf O O O O Y Tl Y O Y O Y O O Y O O O Y Tl O O", "tags": "001111000001101110010001101001100011101001111100110101001111100011011110122121111112121212212111211222211221211221212212121221111222122211212221111111111111111111", "positions_angstrom": [[3.377, 3.662, 5.782], [4.443, 4.417, 6.766], [7.275, 6.675, 8.879], [-0.467, 0.345, 15.08], [7.252, 7.196, 16.074], [2.84, 5.066, 12.992], [4.053, 10.207, 8.23], [3.452, 9.07, 7.228], [10.32, 10.194, 5.595], [0.429, 7.787, 6.878], [9.6, 4.135, 7.093], [3.726, 9.018, 11.842], [5.151, 10.42, 9.434], [0.727, 4.237, 5.138], [5.745, 2.925, 16.283], [5.271, 1.497, 9.723], [1.043, 8.206, 11.091], [1.226, 7.245, 8.227], [0.24, 4.218, 8.212], [8.595, 10.39, 15.799], [5.361, 7.169, 6.71], [0.87, 9.965, 8.05], [9.397, 2.346, 5.104], [8.968, 8.014, 12.2], [0.621, 1.382, 9.956], [4.699, 8.564, 6.323], [0.383, 3.404, 11.992], [9.644, 3.925, 5.506], [10.428, 0.563, 8.725], [2.315, 9.184, 11.046], [9.154, 10.367, 9.406], [4.219, 6.012, 6.643], [7.773, 5.666, 7.738], [6.551, 6.678, 5.718], [5.762, 2.409, 10.997], [7.214, 5.881, 10.248], [10.228, 3.77, 9.659], [0.819, 9.331, 6.55], [0.643, 3.739, 15.333], [2.749, 7.837, 8.065], [1.814, 3.294, 5.984], [9.411, 6.462, 11.99], [7.318, 2.733, 11.075], [9.558, 1.481, 14.053], [7.005, 2.736, 15.336], [3.078, 6.163, 11.855], [6.019, 4.172, 6.373], [0.948, 5.666, 8.323], [8.008, 9.275, 9.65], [8.344, 7.911, 8.867], [9.992, 1.498, 7.472], [10.354, 8.874, 11.919], [1.41, 1.772, 5.574], [3.675, 4.155, 9.836], [2.364, 9.515, 6.099], [7.235, 5.285, 6.228], [4.067, 7.43, 12.093], [4.894, 3.779, 10.806], [0.608, 7.792, 9.614], [0.842, 2.871, 10.564], [5.829, 7.863, 16.454], [4.112, 3.984, 8.29], [5.928, 7.349, 8.238], [10.37, 1.303, 5.89], [8.457, 8.242, 13.691], [5.24, 1.728, 12.368], [1.483, 3.366, 7.582], [7.894, 8.818, 11.222], [4.802, 9.668, 10.84], [2.389, 3.214, 10.225], [3.268, 5.658, 10.314], [8.346, 4.826, 5.112], [0.659, 1.136, 16.027], [2.307, 5.318, 21.588], [9.306, 0.067, 21.585], [8.944, 4.34, 16.794], [5.805, 7.845, 21.398], [2.217, 4.033, 17.305], [4.435, 7.775, 15.709], [2.253, 7.927, 19.214], [2.396, 9.38, 17.586], [4.34, 1.314, 19.668], [3.981, 6.68, 19.731], [9.307, 3.844, 22.974], [2.021, 6.598, 17.669], [7.555, 2.55, 23.345], [0.342, 6.408, 15.303], [0.556, 1.18, 21.868], [2.432, 1.628, 17.948], [4.055, 7.802, 23.353], [2.307, 3.842, 22.97], [1.552, 6.865, 11.913], [4.058, 1.18, 21.868], [7.495, 9.264, 19.356], [0.562, 6.695, 19.838], [7.442, 1.454, 19.676], [2.305, 2.591, 21.384], [7.792, 0.047, 17.779], [0.639, 9.152, 19.604], [0.56, 4.99, 23.404], [2.306, 0.064, 21.582], [7.556, 6.436, 21.885], [0.555, 2.55, 23.338], [7.589, 6.678, 19.646], [0.474, 5.245, 16.929], [7.556, 10.247, 23.402], [9.307, 5.32, 21.592], [5.83, 8.145, 19.411], [9.305, 9.1, 22.98], [8.993, 3.174, 15.004], [9.38, 9.237, 17.749], [4.056, 2.549, 23.34], [9.299, 2.595, 21.386], [7.622, 5.575, 17.824], [4.057, 4.989, 23.403], [9.478, 7.921, 19.326], [9.297, 7.847, 21.399], [7.554, 7.804, 23.36], [0.546, 1.63, 19.788], [5.805, 2.593, 21.385], [5.707, 6.848, 17.815], [7.556, 1.183, 21.87], [5.783, 2.797, 19.3], [4.058, 6.432, 21.881], [5.808, 3.842, 22.973], [9.185, 1.517, 17.825], [5.949, 4.221, 17.318], [8.889, 4.388, 13.592], [2.072, 3.079, 19.298], [2.306, 9.098, 22.977], [5.808, 5.318, 21.59], [0.557, 10.245, 23.398], [9.216, 2.825, 19.302], [4.055, 10.245, 23.399], [0.554, 7.804, 23.352], [7.558, 4.991, 23.406], [4.014, 0.208, 17.896], [2.283, 2.438, 15.974], [5.806, 9.098, 22.979], [7.582, 4.039, 19.24], [0.556, 6.433, 21.882], [5.807, 0.065, 21.585], [2.304, 7.843, 21.396], [4.166, 9.203, 19.29], [6.636, 9.901, 9.086], [9.306, 7.992, 15.596], [6.677, -0.064, 13.414], [0.571, 5.242, 13.324], [5.956, 9.374, 17.194], [0.601, 0.182, 18.098], [9.43, 6.598, 17.712], [3.909, 5.456, 17.772], [0.302, 4.041, 18.918], [5.769, 1.667, 17.448], [8.468, 4.502, 11.289], [0.394, 9.47, 14.863], [3.472, 0.572, 15.916], [4.244, 3.142, 15.742], [2.714, 9.172, 15.171], [3.281, 2.15, 13.16], [4.005, 3.879, 19.3], [3.589, 9.707, 13.29]]}, "run_times": ["melt and quench of 2 cells with the learned potential PET-MAD, 64 runs (162 atoms): 1,993 to 5,493 s each on 4 vCPUs (AMD EPYC, Intel Xeon).", "r²SCAN relaxation, 126 runs (162 atoms): 98 to 1,571 s each on 16 vCPUs (AMD EPYC, Intel Xeon).", "HSE06 single point, 3 runs (162 atoms): 834 to 1,563 s each on 16 vCPUs (Intel Xeon)."]}